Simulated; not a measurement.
{"molecule": "TaEtCl4", "what": "The cross section and rate for the ionisation of tetrachloro(ethyl)tantalum by electrons, with its polarisability, in the gas", "formula": "C2H5Cl4Ta", "ligands": {"Et": "ethyl"}, "about": "Each species is calculated as one molecule in vacuum, in its lowest form found. Molecules are chosen to fill series, and some have never been made.", "series": ["The ions of MEtCl4, in the gas", "The ions of TaCl4X, in the gas", "The ions of TaEtClₙ, in the gas"], "method": {"structure": "The lowest form found of the neutral, a singlet, from starts that the learned potential OrbMol-v2 proposed. It was relaxed in ωB97X-D3(BJ), in PySCF.", "cross_section": "The binary-encounter-Bethe (BEB) model of Kim and Rudd (Phys. Rev. A 50, 3954), a formula with no fitted constant, on the binding and kinetic energies of Hartree–Fock orbitals from PySCF 2.15.1. Those are in def2-TZVP. The level with the largest share (96%) of the orbital that ωB97X-D3(BJ)'s ion lacks is moved to ωB97M-V's vertical ionisation energy, as is any that lies above that, and the others keep Hartree–Fock's energies, which are often too deep. The rates depend strongly on those levels, so they're rougher than the peak. It's the total over all the ions that a collision gives, but leaves out excitation followed by autoionisation. Orbitals of like energies are listed together. Atoms beyond Ne have that basis uncontracted, and SBKJC core potentials, after Huo and Kim (Chem. Phys. Lett. 319, 576). Ionisation from those cores is left out.", "on_G₀W₀'s_levels": "The same sum, on ωB97X-D3(BJ)'s orbitals in that basis, with their binding energies from PySCF's G₀W₀ (density-fitted, by analytic continuation), and with no level moved. Each estimates a band of the photoelectron spectrum, without spin–orbit coupling, though beyond about 20 eV a real band often breaks up into satellites. Levels that DFT puts deeper than 40 eV only keep DFT's energies, and are marked so. A level's make-up is Löwdin's, in the free atoms' orbitals.", "dipole_and_polarisability": "ωB97M-V without its VV10 term, in PySCF, with all electrons in x2c-TZVPPall and diffuse functions. The polarisability is the electronic part alone, from the dipole in small static fields."}, "checks_against_measurements": ["On 1 measured peak cross section of a transition metal's compound, BEB on Hartree–Fock's levels is off by 0.30 Å² (2.0%), but that is too few to judge. BEB on G₀W₀'s levels is off by 9.7%.", "The rates, and the cross sections away from the peak, aren't checked.", "On 23 measured first photoelectron bands of transition metals' compounds (mostly closed shells), G₀W₀ is off by a mean of 0.25 eV (2.6%) and at most 0.7 eV, which passes the limit of 5% that was set beforehand. Their deeper levels aren't checked.", "On 16 measured polarisabilities (of hydrides, halides, three metallocenes and OsO4), ωB97M-V is off by a mean of 0.31 Å³ (3.6%), which passes the limit of 6% that was set beforehand, as do its trends. It had no case like this one, so this counts as unchecked."], "vertical_ionisation_energy_eV": {"ωB97M-V": 10.31, "PBE0-D3(BJ)": 10.03, "r²SCAN-D4": 9.82, "B2GP-PLYP-D3(BJ)": 10.19, "CCSD(T)": 10.29}, "Hartree–Fock_orbitals_[binding_eV,kinetic_eV,electrons]": [[11.5, 32.7, 2, "moved to the ionisation energy"], [12.1, 25.6, 2], [12.5, 24.7, 4], [13.0, 25.8, 4], [13.6, 23.0, 2], [14.2, 24.2, 4], [14.5, 24.3, 2], [14.6, 28.4, 2], [15.0, 21.6, 2], [15.1, 28.7, 2], [15.5, 27.0, 2], [15.9, 24.4, 2], [16.8, 24.8, 2], [17.6, 23.6, 2], [23.4, 34.1, 2], [28.4, 34.5, 2], [29.4, 16.0, 4], [30.1, 15.4, 4], [53.0, 46.5, 6], [92.1, 36.2, 2], [306.0, 435.9, 4]], "BEB_cross_section_Å²": {"12 eV": 0.208, "15 eV": 1.85, "20 eV": 6.95, "30 eV": 13.9, "50 eV": 19.7, "70 eV": 20.8, "100 eV": 20.2, "200 eV": 15.9, "500 eV": 9.24, "1000 eV": 5.58}, "its_peak": {"eV": 74, "Å²": 20.9}, "BEB_rate_coefficient_for_Maxwellian_electrons_m³_per_s": {"kT = 2 eV": {"value": 2.8e-16, "with_the_methods'_highest_and_lowest_ionisation_energies": [2.8e-16, 3.1e-16]}, "kT = 3 eV": {"value": 2.9e-15, "with_the_methods'_highest_and_lowest_ionisation_energies": [2.9e-15, 3.1e-15]}, "kT = 5 eV": {"value": 2.3e-14, "with_the_methods'_highest_and_lowest_ionisation_energies": [2.3e-14, 2.4e-14]}, "kT = 10 eV": {"value": 1.4e-13, "with_the_methods'_highest_and_lowest_ionisation_energies": [1.4e-13, 1.4e-13]}}, "on_G₀W₀'s_levels": {"G₀W₀_levels_[binding_eV,kinetic_eV,electrons,make-up]": [[10.5, 33.4, 2, "40% C 2p, 33% Cl 3p"], [11.2, 26.0, 2, "98% Cl 3p"], [11.6, 25.1, 4, "98% Cl 3p"], [12.0, 25.0, 2, "81% Cl 3p"], [12.1, 27.6, 2, "68% Cl 3p"], [12.5, 23.4, 2, "90% Cl 3p"], [13.0, 25.2, 4, "66% Cl 3p"], [13.4, 24.1, 2, "56% Cl 3p"], [13.4, 29.0, 2, "45% Cl 3p, 37% C 2p"], [13.8, 21.5, 2, "66% Cl 3p, 23% Ta 5d"], [13.8, 28.7, 2, "45% Cl 3p, 29% C 2p"], [14.1, 27.5, 2, "69% Cl 3p, 21% Ta 5d"], [14.5, 25.0, 2, "68% Cl 3p"], [15.4, 24.8, 2, "56% C 2p, 20% H 1s"], [16.1, 23.7, 2, "59% C 2p, 27% H 1s"], [20.7, 34.9, 2, "39% C 2s, 36% H 1s"], [24.5, 35.3, 2, "58% C 2s, 28% H 1s"], [24.6, 16.1, 4, "92% Cl 3s"], [25.0, 16.1, 2, "89% Cl 3s"], [25.5, 14.9, 2, "82% Cl 3s"], [47.8, 46.5, 6, "98% Ta 5p", "DFT's"], [82.3, 36.6, 2, "97% Ta 5s", "DFT's"], [280.0, 435.5, 4, "99% C 1s", "DFT's"]], "BEB_cross_section_Å²": {"12 eV": 0.345, "15 eV": 3.22, "20 eV": 9.25, "30 eV": 17.2, "50 eV": 23.2, "70 eV": 24.2, "100 eV": 23.2, "200 eV": 17.9, "500 eV": 10.3, "1000 eV": 6.2}, "its_peak": {"eV": 70, "Å²": 24.2}, "BEB_rate_coefficient_for_Maxwellian_electrons_m³_per_s": {"kT = 2 eV": 4.3e-16, "kT = 3 eV": 4.3e-15, "kT = 5 eV": 3.1e-14, "kT = 10 eV": 1.7e-13}, "agreement": "Its first level, at 10.49 eV, is 2% above ωB97M-V's vertical ionisation energy. Its peak is 16% above that on Hartree–Fock's levels, and its rate at kT = 3 eV is 45% above theirs."}, "in_ωB97M-V": {"dipole_moment_D": 1.71, "mean_polarisability_Å³": 18.8}, "atoms_in_ωB97X-D3(BJ)_Å": "Ta 0.000 0.000 0.000; C 1.651 -1.105 2.175; C 0.155 -0.818 1.967; H 1.818 -1.529 3.169; H 2.031 -1.823 1.445; H 2.251 -0.194 2.104; H -0.212 -0.101 2.702; H -0.433 -1.733 2.041; Cl 1.899 0.234 -1.259; Cl -0.231 -2.191 -0.715; Cl 0.382 2.053 1.002; Cl -2.086 0.578 -0.684", "run_times": ["ωB97X-D3(BJ) relaxations of a neutral species, with its vibrations, and its single points in four functionals and with spin–orbit coupling, and its ions at that structure, its Hartree–Fock orbitals and its dipole in small fields, in PySCF (12 atoms): 2,246 s on 8 vCPUs (AMD EPYC).", "ωB97X-D3(BJ) single points of a neutral and its cation, with the neutral's Hartree–Fock orbitals and G0W0 levels, in PySCF (12 atoms): 162 s on 8 vCPUs (AMD EPYC)."]}